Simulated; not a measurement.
{"reaction": "Ti(OEt)4 + SiH4 → TiH(OEt)3 + SiH3(OEt)", "what": "Exchange of OEt in tetraethoxotitanium with SiH4, giving the hydride and SiH3–OEt, in the gas", "ligands": {"OEt": "ethoxo"}, "about": "Each species is calculated as one uncharged molecule in vacuum, in its lowest form found, whatever its form in a real solid, liquid or vapour. Molecules are chosen to fill series, and some have never been made.", "series": ["Exchange of X in TiX4 with SiH4, giving the hydride and SiH3–X, in the gas", "Exchange of OEt in Ti(OEt)4 with a co-reactant, in the gas"], "method": {"program": "The DFT code, in Gaussian basis sets, with all electrons and scalar relativity (X2C).", "structures": "Shapes, conformers and spins were searched with the learned potential OrbMol-v2. The lowest few of each spin were then relaxed in PBE0-D3(BJ), which also gave the harmonic vibrations. That used x2c-TZVPPall on C and H, and the energies' basis on other atoms.", "energies": "Single points on those structures, each with a search for lower electronic states, in x2c-TZVPPall (quadruple zeta from K on) with added diffuse functions, and with no counterpoise correction. Open shells are unrestricted, and so is a singlet where that lowers it. Each species has the spin that is lowest in ωB97M-V, which is the main method. ωB97M(2) is a double hybrid.", "CCSD(T)": "On restricted Hartree–Fock orbitals, in x2c-TZVPPall, plus MP2's change on going to x2c-QZVPPall with added diffuse functions. Hf to Hg instead have cc-pwCVTZ-PP and cc-pwCVQZ-PP, with core potentials. The valence is correlated, with any shells just under it, and the rest is frozen. It isn't extrapolated to a complete basis.", "thermal_terms": "An ideal gas at 1 bar, of rigid rotors with PBE0-D3(BJ)'s unscaled harmonic vibrations. The entropy of modes under about 100 cm⁻¹ is damped by Grimme's formula. Only one conformer counts, so entropies and free energies of floppy molecules are rough. All the methods share these terms, and the spin–orbit shift.", "charges_and_bond_orders": "Intrinsic charges and spin populations come from the DFT code's own form of intrinsic atomic orbitals, and bond orders are Wiberg–Mayer indices in similar orbitals.", "spin_orbit_coupling": "Only degenerate radicals' first-order lowering is counted, from their PBE0 orbitals, or for a free atom from the DFT code's built-in PBE atom."}, "check_against_measurements": "This reaction counts as unchecked, as the check had too few cases like it. On 30 measured exchange enthalpies (nearly all the mean, per ligand, of replacing all of a centre's halides, methyls or hydrides with HF or water), ωB97M-V is off by a mean of 5 kJ/mol (11%), and passes the marks that were set beforehand.", "check_of_the_search": "Of 139 random reactions that were searched again, with 2.5 times the effort and other random starts, 0 of 263 species and 2 of 32 saddles came out over 4 kJ/mol lower. The largest fall in a barrier was 41 kJ/mol (13%). The reaction enthalpies moved by a mean of 0.1 kJ/mol (0.04%). That leaves out 1 whose repeat hadn't ended.", "products_less_reactants": {"enthalpy_at_298_K_kJ_per_mol": {"ωB97M-V": 56.7, "PBE0-D3(BJ)": 68.2, "r²SCAN-D4": 73.1, "ωB97M(2)": 64.1, "CCSD(T)": 65.3}, "agreement": "The 5 values agree on its sign. They span 16 kJ/mol, or 29% of ωB97M-V's.", "its_parts_kJ_per_mol": {"ωB97M-V electronic energy": 56.9, "spin–orbit shift": 0.0, "PBE0-D3(BJ) zero-point energy": 2.7, "heating to 298 K": -3.0}, "PBE0-D3(BJ)_entropy_at_298_K_J_per_mol_K": 30, "ωB97M-V_Gibbs_energy_at_1_bar_kJ_per_mol": {"298 K": 48, "500 K": 39, "700 K": 31}, "D3(BJ)_dispersion's_part_of_PBE0's_value_kJ_per_mol": 8.9}, "barrier": {"path": "One step, in the reactant's spin, in which one molecule of silane passes a hydrogen to the centre and takes the ligand, through a four-membered ring. No other mechanism was searched, and one may be faster.", "no_result": "In 32 tries the learned potential OrbMol-v2 found no saddle point that joins these reactants and products. That doesn't show that there is none."}, "species": [{"species": "Ti(OEt)4", "name": "tetraethoxotitanium", "formula": "C8H20O4Ti", "spin": "singlet", "starts_relaxed": {"by the learned potential": 48, "by DFT, until clearly higher": 2}, "in_PBE0-D3(BJ)": {"bonds_to_the_centre": [{"ligand": "OEt", "count": 4, "distances_Å": {"Ti–O": 1.797}, "bond_order": 0.96, "relaxed_force_constant_N_per_m": 332, "ligand's_intrinsic_charge_e": -0.38}], "angles_degrees": {"O–Ti–O": [108, 109, 110, 111, 112]}, "centre's_charge_e": {"intrinsic": 1.49, "Bader": 2.32}, "dipole_moment_D": 0.45, "highest_filled_level_eV": -7.48, "orbital_gap_eV": 6.9, "zero_point_energy_kJ_per_mol": 737.7, "entropy_at_298_K_J_per_mol_K": 611, "strongest_harmonic_infrared_bands_[cm⁻¹,km/mol]": [[633, 507], [1165, 606], [1177, 682], [1180, 500], [3010, 320]], "atoms_Å": "Ti 0.000 0.000 0.000; C -1.296 -3.395 -0.333; C -0.127 -2.803 -1.092; O 0.410 -1.695 -0.432; H -0.987 -3.695 0.670; H -1.684 -4.275 -0.851; H -2.104 -2.667 -0.241; H 0.666 -3.551 -1.204; H -0.444 -2.513 -2.102; C -0.270 -1.049 3.322; C -1.507 -0.655 2.542; O -1.194 -0.013 1.341; H 0.328 -0.169 3.566; H 0.350 -1.735 2.740; H -0.547 -1.545 4.255; H -2.110 -1.545 2.324; H -2.131 0.019 3.139; C 0.124 2.941 -2.128; C -0.630 1.680 -2.489; O -0.761 0.816 -1.400; H 1.130 2.700 -1.778; H 0.208 3.597 -2.997; H -0.396 3.483 -1.336; H -1.635 1.932 -2.847; H -0.119 1.157 -3.307; C 1.264 2.766 1.908; C 2.169 1.668 1.393; O 1.510 0.810 0.512; H 0.404 2.343 2.430; H 0.894 3.377 1.083; H 1.805 3.414 2.600; H 3.030 2.101 0.872; H 2.564 1.080 2.231"}}, {"species": "SiH4", "name": "silane", "formula": "H4Si", "smiles": "[SiH4]", "spin": "singlet"}, {"species": "TiH(OEt)3", "name": "triethoxohydridotitanium", "formula": "C6H16O3Ti", "spin": "singlet", "starts_relaxed": {"by the learned potential": 48, "by DFT, until clearly higher": 3}, "in_PBE0-D3(BJ)": {"bonds_to_the_centre": [{"ligand": "H", "count": 1, "distances_Å": {"Ti–H": 1.703}, "bond_order": 0.84, "relaxed_force_constant_N_per_m": 170, "ligand's_intrinsic_charge_e": -0.32}, {"ligand": "OEt", "count": 3, "distances_Å": {"Ti–O": 1.773}, "bond_order": 1.03, "relaxed_force_constant_N_per_m": 392, "ligand's_intrinsic_charge_e": -0.34}], "angles_degrees": {"H–Ti–O": [105], "O–Ti–O": [113]}, "centre's_charge_e": {"intrinsic": 1.33, "Bader": 2.19}, "dipole_moment_D": 3.08, "highest_filled_level_eV": -7.66, "orbital_gap_eV": 7.0, "zero_point_energy_kJ_per_mol": 571.1, "entropy_at_298_K_J_per_mol_K": 521, "strongest_harmonic_infrared_bands_[cm⁻¹,km/mol]": [[684, 311], [1187, 1271], [1737, 342], [3019, 209], [3130, 168]], "atoms_Å": "Ti 0.000 0.000 0.000; H -0.858 -1.459 -0.187; C 1.273 0.949 3.257; C -0.198 1.021 2.912; O -0.451 0.606 1.604; H 1.437 1.269 4.288; H 1.644 -0.071 3.147; H 1.855 1.596 2.598; H -0.779 0.387 3.591; H -0.569 2.046 3.030; C 3.044 0.509 -1.897; C 2.988 -0.397 -0.688; O 1.711 -0.445 -0.126; H 2.347 0.169 -2.666; H 2.777 1.532 -1.625; H 4.050 0.517 -2.320; H 3.279 -1.417 -0.963; H 3.693 -0.055 0.079; C -1.610 3.145 -0.797; C -1.140 2.185 -1.867; O -0.554 1.040 -1.324; H -0.772 3.476 -0.181; H -2.072 4.024 -1.251; H -2.342 2.666 -0.145; H -1.982 1.874 -2.495; H -0.410 2.672 -2.524"}}, {"species": "SiH3(OEt)", "name": "ethoxysilane", "formula": "C2H8OSi", "spin": "singlet", "starts_relaxed": {"by the learned potential": 24, "by DFT, until clearly higher": 2}, "in_PBE0-D3(BJ)": {"bonds_to_the_centre": [{"ligand": "H", "count": 1, "distances_Å": {"Si–H": 1.479}, "bond_order": 0.95, "relaxed_force_constant_N_per_m": 290, "ligand's_intrinsic_charge_e": -0.13}, {"ligand": "H", "count": 2, "distances_Å": {"Si–H": 1.489}, "bond_order": 0.91, "relaxed_force_constant_N_per_m": 276, "ligand's_intrinsic_charge_e": -0.16}, {"ligand": "OEt", "count": 1, "distances_Å": {"Si–O": 1.642}, "bond_order": 0.79, "relaxed_force_constant_N_per_m": 470, "ligand's_intrinsic_charge_e": -0.45}], "angles_degrees": {"H–Si–H": [108, 110], "H–Si–O": [107, 111]}, "centre's_charge_e": {"intrinsic": 0.91, "Bader": 2.86}, "dipole_moment_D": 1.12, "highest_filled_level_eV": -8.11, "orbital_gap_eV": 7.93, "zero_point_energy_kJ_per_mol": 250.7, "entropy_at_298_K_J_per_mol_K": 325, "strongest_harmonic_infrared_bands_[cm⁻¹,km/mol]": [[950, 127], [983, 171], [1154, 235], [2196, 240], [2253, 104]], "atoms_Å": "Si 0.000 0.000 0.000; H -1.340 -0.482 -0.400; H 0.395 -0.595 1.307; H 1.016 -0.402 -1.012; C 0.594 3.884 0.494; C 1.006 2.434 0.476; O -0.103 1.635 0.109; H 0.242 4.193 -0.491; H -0.212 4.043 1.212; H 1.439 4.516 0.775; H 1.826 2.281 -0.238; H 1.372 2.130 1.465"}}], "run_times": ["search over shapes, conformers and spins, with the learned potential OrbMol-v2, 4 runs (5 to 33 atoms): 10 to 413 s each on 4 vCPUs (AMD EPYC).", "PBE0-D3(BJ) relaxations and vibrations, in the DFT code, 2 runs (26 to 33 atoms): 253 to 264 s each on 16 vCPUs (AMD EPYC).", "single points in four functionals, with PBE0's charges and bond orders, in the DFT code, 2 runs (26 to 33 atoms): 96 to 123 s each on 16 vCPUs (AMD EPYC).", "PBE0-D3(BJ) relaxations and vibrations, in the DFT code, 2 runs (5 to 12 atoms): 10 to 27 s each on 4 vCPUs (AMD EPYC).", "single points in four functionals, with PBE0's charges and bond orders, in the DFT code, 2 runs (5 to 12 atoms): 12 to 29 s each on 4 vCPUs (AMD EPYC).", "CCSD(T) in a triple-zeta basis, and MP2 in a quadruple-zeta one, in the DFT code, 2 runs (26 to 33 atoms): 32 to 55 s each on one H200.", "CCSD(T) in a triple-zeta basis, and MP2 in a quadruple-zeta one, in the DFT code (5 atoms): 5 s on 4 vCPUs (AMD EPYC).", "CCSD(T) in a triple-zeta basis, and MP2 in a quadruple-zeta one, in the DFT code (12 atoms): 21 s on 8 vCPUs (AMD EPYC).", "search for the saddle point, with the learned potential OrbMol-v2 (38 atoms): 1,691 s on 4 vCPUs (AMD EPYC)."]}